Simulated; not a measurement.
{"formula": "La2TaRh3As4", "space_group": "P-4m2", "property": "magnetic moments under pressure", "method": {"name": "r²SCAN, from cells of slightly less and more volume with the shape and atoms relaxed, at 0 K", "program": "dft", "known_error": "In our tests of r²SCAN on three strongly magnetic metals, the net moment's fall with pressure was within 12% of the measured one in two of them, but three times too small in YFe₂, and in 29 crystals whose d ln m/d ln V was 1 or more, another meta-GGA found no magnetic order in half, and typically differed by a factor of two in the rest."}, "notes": ["The values leave out spin–orbit coupling.", "The remaining notes are on the crystal's structure and ground state.", "The magnetic orders were compared without spin–orbit coupling, which is strong on Ta, and can change which is lowest.", "r²SCAN can give a metal moments that are too large, or that the real one lacks, and can choose the wrong order."], "caution": "The crystal's structure or ground state is in some doubt; see the notes after the results.", "values": {"log_moment_slope_with_log_volume": 1.4, "hydrostatic_bulk_modulus_GPa": 136}, "structure": {"cell": {"a": 4.341, "c": 10.224}, "sites": [["La", "2g", 0, 0.5, 0.269], ["Ta", "1a", 0, 0, 0], ["Rh", "1b", 0.5, 0.5, 0], ["Rh", "2g", 0, 0.5, 0.6137], ["As", "1c", 0.5, 0.5, 0.5], ["As", "1d", 0, 0, 0.5], ["As", "2g", 0, 0.5, 0.8605]], "relaxed_in": "r²SCAN", "starting_structure": "a calculated one from the Alexandria database"}, "ground_state": {"method": "r²SCAN", "program": "dft", "energy_above_hull_meV_per_atom": 128, "magnetic_order": "ferromagnetic", "kind_of_order_is_decided_in_this_method": false}, "notes_on_the_results": {"notes": ["With 2% less and more volume (steps of 0.02 in ln V), and the shape and atoms relaxed, in the same magnetic order, the pressure changes by +2.85 and −2.57 GPa, which is a bulk modulus of 136 GPa. Each 1% of volume changes a by 0.35% and c by 0.30%.", "The integral of the spin density's size, which is 0.10 μB per atom, changes by −2.74% when squeezed and by +2.86% when stretched, so d ln m/d ln V is 1.40. The net moment changes by −0.012 and +0.012 μB per formula unit.", "The remaining notes are on the crystal's structure and ground state.", "The magnetic order is undecided, since the lowest states are too close to rank with confidence."]}, "run_times": {"this_property": ["r²SCAN relaxation in a fixed cell, 5 runs (10 atoms, 486 k-points, spin-polarised): from 43 s (2 steps) to 97 s (4 steps) on 16 vCPUs (Intel Xeon), summing to 5.3 min."]}}